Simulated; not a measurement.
{"material": "amorphous Ge₃₂Te₆₈", "family": "selector and phase-change alloys", "design": {"base": "Te", "second": "Ge", "second_percent": 32, "third": null, "third_percent": 0, "fourth": null, "fourth_percent": 0}, "nominal_atomic_percent": {"Ge": 32.0, "Te": 68.0}, "method": "One cell of this glass, which learned potentials quenched from the melt and DFT then relaxed. One cell's values scatter about the glass's. The melts were cooled under a load, which was chosen to bring six trial glasses near their measured densities. So fast a quench leaves more disorder than a real glass has, and the composition may really crystallise or unmix. VASP then calculated the cells in r²SCAN+rVV10 at one k-point, without spin. A cell counts as relaxed if no force is over 0.15 eV/Å. A learned potential proposes how the ions follow a strain or a field, and directions in which it slides are pinned. That can leave one cell's modulus a fifth too high. The moduli are Voigt's averages, an upper bound. Neighbours are counted within 0.4 Å of the sum of their covalent radii but not across four-membered rings, and their means are over the atoms. The mean bond length averages each kind of bond's median. The formation energy is from the elements' crystals and molecules, whose runs had their own cutoff and k-meshes, with no correction. The electrons' responses are plain r²SCAN's. The spectrum is of independent electrons on a finer mesh, with the empty bands raised by HSE06's shift. Tauc's line is fitted where α is 100,000 to 400,000 per cm. The index is at 1550 nm, from that spectrum alone. The index leaves out the defects' absorption, below the Tauc gap or under 0.25 eV in r²SCAN. A nearly gapless cell's index can be a fifth from the others'.", "check_against_measurements": {"summary": "Against measurements on chalcogenide films and glasses, this method's mean error, and its root-mean-square error in a change, were: density 3% low and 4% (32 cases, and 1 with no value); Young's modulus 14% low and 20% (32 cases); index 7% high and 11% (18 cases); dielectric constant κ 4% high and 24% (8 cases, and 2 with no value); Tauc gap 22% low and 29% (27 cases). Over amorphous materials of all sorts, they were 1% high and 2% for 50 bond lengths, and 1% high and 13% for 53 coordination numbers. Between like materials the Tauc gap did no better than predicting no change. There were too few cases to judge dielectric constant κ. No formation energy or thermal conductivity was compared.", "properties": {"density": {"bar": "met", "least_change_taken_as_resolved": "10%"}, "Young's modulus": {"bar": "missed, with an error in a change of 20%, against a bar of 13% and 44% for predicting no change", "least_change_taken_as_resolved": "22%"}, "refractive index": {"bar": "missed, with an error in a change of 11%, against a bar of 3.5% and 22% for predicting no change", "least_change_taken_as_resolved": "13%"}, "mean bond length": {"bar": "missed, with an error in a change of 2.7% among films, against a bar of 2% and 22% for predicting no change", "least_change_taken_as_resolved": "4%"}, "mean coordination number": {"bar": "missed, with an error in a change of 13% (15% among films), against a bar of 10% and 69% for predicting no change", "least_change_taken_as_resolved": "17%"}}, "failed": {"Tauc gap, between like materials": "an error in a change of 29%, against a bar of 9% and 24% for predicting no change"}}, "atoms_in_the_cell": {"Ge": 32, "Te": 68}, "density_g_per_cm3": 5.325, "youngs_modulus_gpa": 20.799, "mean_coordination": 2.78, "mean_bond_length_angstrom": 2.694, "formation_energy_ev_per_atom": 0.067, "bulk_modulus_gpa": 15.938, "shear_modulus_gpa": 8.109, "failures": [], "structure_from_the_learned_potential": {"cubic_cell_side_angstrom": 14.923, "positions_angstrom": {"Ge": [[5.748, 7.186, 10.637], [7.679, 0.699, 11.703], [11.792, 11.221, 13.139], [10.98, 3.789, 9.219], [10.454, 0.179, 9.116], [2.936, 5.503, 13.887], [6.709, 5.43, 14.288], [6.868, 6.996, 7.194], [7.415, 8.63, 4.051], [0.626, 11.527, 14.3], [1.68, 14.248, 7.885], [5.015, 10.327, 8.699], [1.614, 1.725, 5.355], [13.866, 14.617, 0.05], [2.785, 5.078, 7.741], [11.111, 1.989, 1.327], [12.039, 3.771, 5.666], [12.22, 10.547, 2.293], [13.015, 9.091, 14.013], [5.42, 14.894, 2.841], [8.194, 12.569, 3.767], [5.021, 13.13, 10.901], [10.196, 6.126, 2.541], [2.572, 3.013, 10.968], [13.894, 4.477, 7.293], [12.188, 12.528, 6.805], [3.407, 11.618, 2.043], [7.269, 11.965, 1.537], [2.918, 7.607, 2.671], [14.739, 10.364, 10.782], [8.619, 3.944, 14.618], [9.128, 2.503, 12.722]], "Te": [[10.734, 14.241, 1.001], [13.2, 7.935, 1.447], [5.189, 3.102, 4.93], [0.401, 2.623, 12.652], [11.116, 10.262, 6.089], [1.492, 14.923, 10.398], [9.764, 3.411, 6.92], [12.231, 5.933, 4.189], [0.681, 8.553, 9.005], [5.756, 12.819, 8.426], [11.33, 1.416, 13.493], [7.372, 14.919, 4.571], [8.981, 7.004, 5.722], [0.055, 6.38, 10.583], [0.661, 4.607, 14.818], [6.198, 14.076, 0.501], [7.633, 10.883, 5.62], [4.871, 3.267, 8.205], [8.219, 4.692, 3.577], [4.739, 2.405, 2.265], [5.96, 6.247, 1.726], [8.535, 13.34, 12.751], [10.866, 5.197, 0.154], [3.636, 0.598, 6.654], [4.057, 9.687, 11.097], [12.443, 1.737, 9.79], [1.659, 9.946, 2.941], [5.08, 0.636, 11.836], [4.852, 3.73, 13.556], [0.589, 6.395, 2.246], [3.588, 9.829, 6.54], [8.34, 2.384, 1.732], [0.641, 9.066, 13.238], [11.643, 7.438, 12.586], [2.498, 12.367, 11.039], [12.195, 1.544, 4.266], [3.064, 12.441, 14.482], [1.602, 0.452, 14.042], [12.088, 9.621, 10.848], [8.022, 1.085, 9.163], [13.907, 12.908, 12.758], [3.935, 7.688, 0.083], [7.289, 8.928, 8.967], [10.472, 14.471, 6.586], [14.14, 12.961, 5.103], [2.464, 4.38, 5.12], [2.759, 5.845, 11.288], [4.816, 7.272, 5.678], [5.519, 10.096, 1.979], [14.485, 12.391, 1.619], [1.477, 11.661, 7.455], [13.266, 12.675, 9.153], [1.288, 0.777, 2.919], [10.799, 12.855, 3.477], [7.417, 7.401, 12.745], [14.517, 0.482, 6.706], [13.483, 9.949, 4.656], [10.707, 12.928, 10.537], [9.627, 8.733, 2.192], [6.386, 11.352, 12.217], [0.284, 6.282, 6.017], [14.071, 2.527, 2.405], [6.882, 5.061, 8.965], [9.536, 4.564, 11.215], [9.04, 10.918, 0.026], [12.331, 5.985, 8.763], [1.016, 3.163, 8.66], [3.546, 13.39, 3.936]]}}, "structure_relaxed_by_dft": {"cubic_cell_side_angstrom": 15.082, "positions_angstrom": {"Ge": [[5.748, 7.166, 10.62], [7.708, 0.644, 11.772], [11.966, 11.308, 13.695], [11.117, 3.787, 9.342], [10.551, 0.172, 9.117], [3.084, 5.544, 14.029], [6.941, 5.428, 14.392], [6.883, 6.953, 7.164], [7.382, 8.778, 3.974], [0.576, 11.75, 14.451], [1.721, 14.247, 7.958], [4.961, 10.331, 8.724], [1.783, 1.558, 5.414], [14.088, 14.828, 0.027], [2.827, 5.098, 7.828], [11.524, 1.748, 1.185], [12.296, 3.791, 5.87], [11.816, 10.71, 2.186], [13.261, 9.162, 14.389], [5.485, 0.12, 2.802], [8.133, 12.731, 3.747], [5.034, 13.202, 10.952], [10.477, 6.216, 2.671], [2.491, 3.083, 11.152], [14.116, 4.646, 7.504], [12.395, 12.787, 6.836], [3.318, 11.932, 2.015], [7.201, 12.175, 1.519], [3.029, 7.937, 2.69], [14.848, 10.494, 11.028], [8.926, 3.964, 14.761], [9.208, 2.413, 12.851]], "Te": [[10.637, 14.329, 0.754], [13.533, 7.971, 1.658], [5.266, 3.082, 5.093], [0.334, 2.757, 12.876], [11.422, 10.414, 6.478], [1.512, 15.009, 10.471], [9.945, 3.529, 7.005], [12.514, 5.904, 4.379], [0.486, 8.559, 9.33], [5.729, 12.823, 8.458], [11.384, 1.151, 13.48], [7.451, 0.047, 4.53], [8.955, 7.139, 5.606], [14.997, 6.311, 10.862], [0.813, 4.653, 15.006], [6.144, 14.291, 0.446], [7.58, 11.0, 5.545], [5.015, 3.235, 8.365], [8.427, 4.698, 3.476], [4.978, 2.624, 2.327], [6.128, 6.317, 1.644], [8.563, 13.414, 12.61], [11.181, 5.248, 0.208], [3.737, 0.453, 6.829], [4.087, 9.716, 11.14], [12.588, 1.708, 9.813], [1.55, 10.161, 2.725], [5.102, 0.585, 11.809], [5.009, 3.757, 13.709], [0.774, 6.541, 2.351], [3.461, 9.907, 6.589], [8.777, 2.372, 1.72], [0.666, 9.263, 13.388], [11.637, 7.634, 13.019], [2.496, 12.502, 11.206], [12.567, 1.722, 4.282], [3.014, 12.749, 14.581], [1.59, 0.452, 14.167], [12.159, 9.875, 11.308], [8.125, 1.078, 9.239], [13.927, 13.119, 12.943], [4.104, 7.749, 0.073], [7.247, 8.906, 8.961], [10.649, 14.73, 6.554], [14.256, 13.081, 5.024], [2.568, 4.2, 5.257], [2.691, 5.874, 11.428], [4.637, 7.124, 5.944], [5.397, 10.364, 1.961], [14.518, 12.591, 1.575], [1.467, 11.596, 7.646], [13.436, 13.048, 9.181], [1.364, 0.922, 2.917], [10.746, 13.008, 3.372], [7.422, 7.406, 12.769], [14.778, 0.418, 6.728], [13.279, 10.127, 4.487], [10.861, 13.011, 10.413], [9.56, 8.835, 2.096], [6.399, 11.406, 12.254], [0.481, 6.375, 6.292], [14.621, 3.052, 2.926], [7.055, 5.055, 8.986], [9.678, 4.495, 11.369], [8.936, 10.981, 0.074], [12.441, 6.035, 8.999], [0.954, 3.158, 8.801], [3.621, 13.662, 3.938]]}}, "run_times": ["melt and quench on a learned NEP in LAMMPS, and an anneal on PET-MAD-S 1.6, 6 runs (100 atoms): 1,688 to 1,781 s each on 4 vCPUs (AMD EPYC).", "r²SCAN+rVV10 relaxation in VASP, 6 runs (100 atoms): 797 to 2,290 s each on 16 vCPUs (AMD EPYC, Intel Xeon).", "r²SCAN response to a field in VASP, with no result, 2 runs: 4,259 to 9,806 s each on 16 vCPUs (AMD EPYC, Intel Xeon).", "r²SCAN+rVV10 elastic constants in VASP, 6 runs (100 atoms): 822 to 1,827 s each on 16 vCPUs (AMD EPYC, Intel Xeon).", "HSE06 levels in VASP, 4 runs (100 atoms): 143 to 244 s each on 16 vCPUs (AMD EPYC, Intel Xeon).", "r²SCAN optical spectrum in VASP, 4 runs (100 atoms): 367 to 721 s each on 16 vCPUs (AMD EPYC, Intel Xeon).", "r²SCAN response to a field in VASP, 2 runs (100 atoms): 1,890 to 2,970 s each on 16 vCPUs (AMD EPYC, Intel Xeon).", "r²SCAN+rVV10 force constants in VASP, 2 runs (100 atoms): 653 to 911 s each on 16 vCPUs (AMD EPYC, Intel Xeon)."]}